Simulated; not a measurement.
{"material": "amorphous La₀.₈Si₀.₂O₀.₉₇N₀.₄₂ on Si", "family": "amorphous insulators on silicon, germanium and other cubic channels", "design": {"channel": "Si", "host": "La", "guest": "Si", "share": 0.2, "nitrogen": 0.3}, "what": "one periodic stack of amorphous La₀.₈Si₀.₂O₀.₉₇N₀.₄₂ and Si(001), with two interfaces", "formula": "La37N23O55Si97", "method": "A stack is periodic, with two abrupt interfaces on Si(001), and has no native oxide, interlayer, hydrogen or fixed charge. The insulator has just enough extra anions to take the electrons of the faces' cut bonds. The insulator was melted and quenched between the faces by the learned potential PET-MAD, with every mass set to 25 u, under restraints that keep the channel whole, its back bonds free of anions, the anions apart and the film unpolarised. Then r²SCAN relaxed it for up to about eight steps at one k-point, with the channel's inner planes held, and lined up the two sides by the potentials at their atoms. The insulator's edges are medians over 6 cells of the glass alone, which PET-MAD quenched and r²SCAN relaxed. They are from PBE0 with 1/ε∞ of exact exchange, in one snapshot of PET-MAD's zero-point and 300 K vibrations. The channel's edges are HSE06's at r²SCAN's lattice, with the valence edge raised as spin–orbit coupling raises r²SCAN's. The code is our DFT code, but for the channel's lattice and spin–orbit shift and the glass's ε∞, which are VASP's.", "check_against_measurements": {"summary": "This method failed its check, against internal photoemission from one group on 12 channels and photoemission from seven groups on silicon. Between channels, a change in the insulator's conduction edge over the channel's valence edge was 0.68 eV off (root mean square), where 0.5 was allowed and predicting no change gives 0.70. A change of insulator was 0.69 eV off for electrons, against 0.64, and 0.87 for holes, against 0.92. Without silica, both were about twice as far off as predicting no change. Against internal photoemission, the conduction edges of insulators other than silica lay 0.5 eV too low on silicon, on average, and 0.5 eV too high on germanium. Barriers for holes were 0.7 eV too high on average, and Al₂O₃'s and HfO₂'s on silicon 0.9 to 2.3 eV too high. Nine of the alloy channels weren't compared, SiGe among them. The channel's gap, which the barrier for electrons subtracts, is unchecked, as are the density, the permittivity and the bonds.", "properties": {}}, "caveats": ["The potential feels no long-range field, and it sets where the ions near the interface end up, and so the interface's dipole. Melting eight pairs again in r²SCAN moved their mean barriers by up to 0.7 eV, and the standard errors leave that out.", "A stack has a gap if r²SCAN gives it over 0.3 eV at its one k-point. The others are averaged in, and the mean is unsound if they are the majority.", "By our own rule, a cell is partly crystallised if its cations' strongest Bragg peak is over half a perfect crystal's. Glassy ones have 0.15 to 0.4 of it, and some lie between.", "The hybrid's gaps of these glasses can miss those of real films by about 2 eV either way. Silica's is 9.9 eV against a measured 8.9 (Afanas'ev and Stesmans, 2000)."], "against_photoemission": "This very pair wasn't compared. In the check's AlLaO₃ on Si, the insulator's conduction edge over the channel's valence edge is within 0.1 eV of one group's measured value, and the barrier for holes is 0.36 eV above what follows from that group's gap of the insulator. In the check's LaLuO₃ on Si, the insulator's conduction edge over the channel's valence edge is 0.12 eV below one group's measured value, and the barrier for holes is 0.21 eV above what follows from that group's gap of the insulator. In the check's LaScO₃ on Si, the insulator's conduction edge over the channel's valence edge is 0.18 eV below one group's measured value, and the barrier for holes is within 0.1 eV of what follows from that group's gap of the insulator. Nitrogen moves the valence edge, and this design may miss by another amount.", "this_stack": {"electron_barrier_ev": 1.11, "hole_barrier_ev": 1.498, "r2scan_gap_at_one_k_point_ev": 0.949}, "mean_of_all_stacks": {"electron_barrier_ev": null, "hole_barrier_ev": null, "percent_with_a_gap": 30.0}, "partly_crystallised": false, "strongest_bragg_peak_of_the_cations": 0.211, "mean_atom_of_the_channel_faces": {"bonds_to_insulator_anions": 2.0, "bonds_to_insulator_cations": 0.0, "bonds_along_the_face": 0.0, "share_with_under_four_bonds": 0.0}, "largest_force_left_ev_angstrom": 0.292, "quench_ps": 13.8, "structure_from_learned_potential": {"lattice_angstrom": [[10.88, 0.0, 0.0], [0.0, 10.88, 0.0], [0.0, 0.0, 32.649]], "sites_fractional": [["Si", 0.0295, 0.0234, 0.4168], ["Si", 0.2247, 0.2285, 0.4196], ["Si", 0.9772, 0.4861, 0.4245], ["Si", 0.2745, 0.7754, 0.4108], ["Si", 0.4819, 0.9764, 0.4154], ["Si", 0.7768, 0.2767, 0.4188], ["Si", 0.5319, 0.5218, 0.4171], ["Si", 0.7404, 0.7286, 0.4165], ["Si", 0.1204, 0.377, 0.3787], ["Si", 0.3749, 0.1282, 0.3766], ["Si", 0.1269, 0.8808, 0.3729], ["Si", 0.3778, 0.6191, 0.3751], ["Si", 0.6294, 0.3738, 0.3756], ["Si", 0.8809, 0.1301, 0.3765], ["Si", 0.6344, 0.8786, 0.3758], ["Si", 0.8832, 0.6235, 0.3763], ["Si", 0.0026, 0.2543, 0.334], ["Si", 0.254, 0.0042, 0.3326], ["Si", 0.0015, 0.7505, 0.3335], ["Si", 0.2466, 0.497, 0.3347], ["Si", 0.5013, 0.2507, 0.3342], ["Si", 0.7547, 0.006, 0.334], ["Si", 0.504, 0.7505, 0.3342], ["Si", 0.7533, 0.5016, 0.3339], ["Si", 0.125, 0.125, 0.2916], ["Si", 0.375, 0.375, 0.2916], ["Si", 0.125, 0.625, 0.2916], ["Si", 0.375, 0.875, 0.2916], ["Si", 0.625, 0.125, 0.2916], ["Si", 0.875, 0.375, 0.2916], ["Si", 0.625, 0.625, 0.2916], ["Si", 0.875, 0.875, 0.2916], ["Si", 0.0, 0.0, 0.2499], ["Si", 0.25, 0.25, 0.2499], ["Si", 0.0, 0.5, 0.2499], ["Si", 0.25, 0.75, 0.2499], ["Si", 0.5, 0.0, 0.2499], ["Si", 0.75, 0.25, 0.2499], ["Si", 0.5, 0.5, 0.2499], ["Si", 0.75, 0.75, 0.2499], ["Si", 0.125, 0.375, 0.2083], ["Si", 0.375, 0.125, 0.2083], ["Si", 0.125, 0.875, 0.2083], ["Si", 0.375, 0.625, 0.2083], ["Si", 0.625, 0.375, 0.2083], ["Si", 0.875, 0.125, 0.2083], ["Si", 0.625, 0.875, 0.2083], ["Si", 0.875, 0.625, 0.2083], ["Si", 0.0, 0.25, 0.1666], ["Si", 0.25, 0.0, 0.1666], ["Si", 0.0, 0.75, 0.1666], ["Si", 0.25, 0.5, 0.1666], ["Si", 0.5, 0.25, 0.1666], ["Si", 0.75, 0.0, 0.1666], ["Si", 0.5, 0.75, 0.1666], ["Si", 0.75, 0.5, 0.1666], ["Si", 0.125, 0.125, 0.125], ["Si", 0.375, 0.375, 0.125], ["Si", 0.125, 0.625, 0.125], ["Si", 0.375, 0.875, 0.125], ["Si", 0.625, 0.125, 0.125], ["Si", 0.875, 0.375, 0.125], ["Si", 0.625, 0.625, 0.125], ["Si", 0.875, 0.875, 0.125], ["Si", 0.9986, 0.0046, 0.0813], ["Si", 0.2419, 0.254, 0.0833], ["Si", 0.9998, 0.5033, 0.084], ["Si", 0.2479, 0.7506, 0.0823], ["Si", 0.5006, 0.0015, 0.0839], ["Si", 0.7459, 0.2518, 0.0816], ["Si", 0.4974, 0.5031, 0.0825], ["Si", 0.7492, 0.7507, 0.0828], ["Si", 0.1206, 0.3847, 0.0404], ["Si", 0.3729, 0.1295, 0.0453], ["Si", 0.1281, 0.8803, 0.04], ["Si", 0.3692, 0.6235, 0.0398], ["Si", 0.6157, 0.3745, 0.04], ["Si", 0.8714, 0.1316, 0.0375], ["Si", 0.6193, 0.8723, 0.0412], ["Si", 0.8837, 0.6321, 0.0417], ["Si", 0.9737, 0.2945, 0.9963], ["Si", 0.275, 0.9954, 0.9999], ["Si", 0.9954, 0.7674, 0.9956], ["Si", 0.2657, 0.4813, 0.9958], ["Si", 0.4634, 0.2641, 0.999], ["Si", 0.7661, 0.9709, 0.0004], ["Si", 0.4712, 0.7703, 0.9993], ["Si", 0.7594, 0.4976, 0.0056], ["O", 0.9596, 0.9505, 0.4543], ["Si", 0.9687, 0.6737, 0.6755], ["O", 0.1884, 0.9175, 0.5162], ["La", 0.2596, 0.5053, 0.4678], ["N", 0.5095, 0.1827, 0.9572], ["N", 0.0174, 0.3517, 0.7472], ["La", 0.0267, 0.7623, 0.4854], ["La", 0.8672, 0.8376, 0.9043], ["N", 0.2628, 0.2682, 0.707], ["La", 0.7555, 0.994, 0.4692], ["Si", 0.867, 0.4847, 0.6041], ["N", 0.0332, 0.7514, 0.945], ["La", 0.4485, 0.395, 0.7065], ["La", 0.796, 0.3095, 0.748], ["N", 0.359, 0.3663, 0.9799], ["O", 0.2107, 0.471, 0.8017], ["O", 0.6989, 0.5671, 0.965], ["La", 0.6574, 0.3209, 0.9262], ["Si", 0.1514, 0.8861, 0.5648], ["La", 0.4665, 0.8659, 0.6256], ["N", 0.2877, 0.2891, 0.4628], ["O", 0.445, 0.6088, 0.7321], ["O", 0.9677, 0.0165, 0.885], ["La", 0.2276, 0.0943, 0.6565], ["O", 0.8901, 0.6045, 0.6371], ["La", 0.022, 0.5632, 0.7635], ["O", 0.8818, 0.693, 0.7157], ["N", 0.0465, 0.7698, 0.561], ["O", 0.7183, 0.2067, 0.4596], ["Si", 0.341, 0.9838, 0.8361], ["O", 0.4124, 0.1948, 0.533], ["La", 0.5328, 0.0781, 0.712], ["O", 0.6238, 0.7246, 0.6457], ["La", 0.5426, 0.1879, 0.8254], ["O", 0.5919, 0.984, 0.5813], ["O", 0.0036, 0.4544, 0.5842], ["O", 0.8129, 0.5127, 0.7761], ["O", 0.5467, 0.524, 0.9074], ["O", 0.3596, 0.6284, 0.6346], ["O", 0.1555, 0.3719, 0.8742], ["O", 0.554, 0.7148, 0.5432], ["O", 0.4459, 0.0869, 0.643], ["O", 0.5269, 0.5347, 0.8274], ["O", 0.8555, 0.3949, 0.9829], ["O", 0.5054, 0.2566, 0.757], ["La", 0.0878, 0.8742, 0.8091], ["La", 0.0782, 0.3622, 0.6757], ["La", 0.1939, 0.2585, 0.773], ["N", 0.7753, 0.5395, 0.5646], ["Si", 0.1939, 0.4964, 0.8499], ["N", 0.0339, 0.2622, 0.9494], ["La", 0.4946, 0.2413, 0.4721], ["O", 0.0997, 0.6047, 0.8637], ["La", 0.962, 0.1843, 0.6001], ["O", 0.8783, 0.7842, 0.8348], ["N", 0.0327, 0.5385, 0.4712], ["O", 0.204, 0.5442, 0.955], ["O", 0.5341, 0.0186, 0.4605], ["O", 0.1634, 0.2559, 0.6186], ["O", 0.011, 0.1272, 0.6709], ["N", 0.699, 0.1991, 0.6875], ["La", 0.8541, 0.7785, 0.5927], ["La", 0.668, 0.663, 0.7191], ["O", 0.6822, 0.9268, 0.7242], ["O", 0.9374, 0.9557, 0.7634], ["La", 0.9943, 0.4717, 0.9187], ["O", 0.3276, 0.5533, 0.8693], ["N", 0.5587, 0.3732, 0.6366], ["O", 0.4528, 0.3389, 0.8732], ["O", 0.2237, 0.727, 0.4553], ["La", 0.1877, 0.6024, 0.5874], ["O", 0.0154, 0.2242, 0.5303], ["La", 0.7455, 0.5842, 0.8356], ["O", 0.9831, 0.811, 0.6552], ["La", 0.5469, 0.5703, 0.605], ["N", 0.2997, 0.5976, 0.5299], ["N", 0.8635, 0.3883, 0.4396], ["O", 0.6972, 0.7083, 0.8988], ["Si", 0.4623, 0.4843, 0.8679], ["N", 0.2313, 0.0508, 0.9539], ["O", 0.794, 0.7629, 0.464], ["La", 0.4161, 0.7169, 0.7998], ["N", 0.8245, 0.4035, 0.8804], ["O", 0.7478, 0.1559, 0.798], ["O", 0.7349, 0.9898, 0.952], ["O", 0.3888, 0.0842, 0.8714], ["N", 0.0909, 0.5884, 0.6888], ["La", 0.5339, 0.0052, 0.9238], ["N", 0.621, 0.6407, 0.4301], ["La", 0.8759, 0.9836, 0.6919], ["La", 0.746, 0.9206, 0.7923], ["Si", 0.6962, 0.3384, 0.6616], ["O", 0.121, 0.0147, 0.5873], ["O", 0.3704, 0.8811, 0.9876], ["O", 0.199, 0.7399, 0.7687], ["Si", 0.6099, 0.6422, 0.9322], ["O", 0.229, 0.0514, 0.8092], ["O", 0.4675, 0.9715, 0.8064], ["O", 0.6852, 0.4449, 0.701], ["La", 0.3746, 0.7889, 0.512], ["N", 0.8295, 0.3618, 0.6337], ["O", 0.3818, 0.8696, 0.4294], ["O", 0.882, 0.8735, 0.9925], ["O", 0.5004, 0.4671, 0.4643], ["N", 0.1324, 0.1168, 0.4384], ["N", 0.6739, 0.152, 0.8836], ["La", 0.528, 0.2007, 0.592], ["O", 0.3576, 0.8992, 0.6856], ["O", 0.8211, 0.9928, 0.6121], ["N", 0.2937, 0.8439, 0.8534], ["O", 0.7872, 0.9277, 0.5365], ["O", 0.2841, 0.8301, 0.5821], ["N", 0.5031, 0.7351, 0.95], ["La", 0.867, 0.1978, 0.8577], ["La", 0.2442, 0.7339, 0.9178], ["La", 0.2842, 0.2434, 0.9213], ["O", 0.6322, 0.7349, 0.7878], ["La", 0.2778, 0.7084, 0.6995], ["O", 0.7391, 0.1637, 0.5599], ["La", 0.6676, 0.6072, 0.5013], ["La", 0.9152, 0.39, 0.5127], ["Si", 0.7333, 0.0198, 0.5719], ["La", 0.0248, 0.0471, 0.9535], ["La", 0.1978, 0.1423, 0.5125]]}, "structure_after_r2scan": {"lattice_angstrom": [[10.88, 0.0, 0.0], [0.0, 10.88, 0.0], [0.0, 0.0, 32.649]], "sites_fractional": [["Si", 0.0268, 0.0208, 0.4171], ["Si", 0.2271, 0.2264, 0.4179], ["Si", 0.9754, 0.4865, 0.4213], ["Si", 0.2781, 0.7764, 0.4098], ["Si", 0.4872, 0.9747, 0.4142], ["Si", 0.773, 0.2759, 0.4181], ["Si", 0.5335, 0.5252, 0.4194], ["Si", 0.7323, 0.7305, 0.4162], ["Si", 0.1224, 0.378, 0.3777], ["Si", 0.3778, 0.1274, 0.3762], ["Si", 0.1245, 0.8782, 0.3734], ["Si", 0.3828, 0.621, 0.3747], ["Si", 0.6284, 0.3776, 0.376], ["Si", 0.8765, 0.126, 0.3771], ["Si", 0.631, 0.8738, 0.3737], ["Si", 0.8771, 0.6252, 0.3759], ["Si", 0.0005, 0.2524, 0.3342], ["Si", 0.2528, 0.0032, 0.3329], ["Si", 0.0, 0.7494, 0.3332], ["Si", 0.2493, 0.4986, 0.3342], ["Si", 0.5022, 0.2519, 0.334], ["Si", 0.7533, 0.0033, 0.3334], ["Si", 0.5026, 0.7498, 0.3325], ["Si", 0.7524, 0.5012, 0.3333], ["Si", 0.125, 0.125, 0.2916], ["Si", 0.375, 0.375, 0.2916], ["Si", 0.125, 0.625, 0.2916], ["Si", 0.375, 0.875, 0.2916], ["Si", 0.625, 0.125, 0.2916], ["Si", 0.875, 0.375, 0.2916], ["Si", 0.625, 0.625, 0.2916], ["Si", 0.875, 0.875, 0.2916], ["Si", 0.0, 0.0, 0.2499], ["Si", 0.25, 0.25, 0.2499], ["Si", 0.0, 0.5, 0.2499], ["Si", 0.25, 0.75, 0.2499], ["Si", 0.5, 0.0, 0.2499], ["Si", 0.75, 0.25, 0.2499], ["Si", 0.5, 0.5, 0.2499], ["Si", 0.75, 0.75, 0.2499], ["Si", 0.125, 0.375, 0.2083], ["Si", 0.375, 0.125, 0.2083], ["Si", 0.125, 0.875, 0.2083], ["Si", 0.375, 0.625, 0.2083], ["Si", 0.625, 0.375, 0.2083], ["Si", 0.875, 0.125, 0.2083], ["Si", 0.625, 0.875, 0.2083], ["Si", 0.875, 0.625, 0.2083], ["Si", 0.0, 0.25, 0.1666], ["Si", 0.25, 0.0, 0.1666], ["Si", 0.0, 0.75, 0.1666], ["Si", 0.25, 0.5, 0.1666], ["Si", 0.5, 0.25, 0.1666], ["Si", 0.75, 0.0, 0.1666], ["Si", 0.5, 0.75, 0.1666], ["Si", 0.75, 0.5, 0.1666], ["Si", 0.125, 0.125, 0.125], ["Si", 0.375, 0.375, 0.125], ["Si", 0.125, 0.625, 0.125], ["Si", 0.375, 0.875, 0.125], ["Si", 0.625, 0.125, 0.125], ["Si", 0.875, 0.375, 0.125], ["Si", 0.625, 0.625, 0.125], ["Si", 0.875, 0.875, 0.125], ["Si", 0.9993, 0.0023, 0.0818], ["Si", 0.2426, 0.2528, 0.0835], ["Si", 0.9997, 0.5023, 0.0839], ["Si", 0.2496, 0.748, 0.0827], ["Si", 0.5008, 0.0005, 0.0845], ["Si", 0.7474, 0.2497, 0.0822], ["Si", 0.499, 0.5004, 0.0826], ["Si", 0.7507, 0.7489, 0.0831], ["Si", 0.1201, 0.3824, 0.0407], ["Si", 0.3709, 0.1241, 0.0456], ["Si", 0.1265, 0.8748, 0.0406], ["Si", 0.3686, 0.618, 0.0401], ["Si", 0.616, 0.3685, 0.0404], ["Si", 0.8726, 0.1287, 0.038], ["Si", 0.6199, 0.8713, 0.0423], ["Si", 0.881, 0.6279, 0.0411], ["Si", 0.9757, 0.2885, 0.997], ["Si", 0.273, 0.9879, 0.0005], ["Si", 0.9934, 0.7613, 0.9959], ["Si", 0.2646, 0.4754, 0.9952], ["Si", 0.4633, 0.2577, 0.0001], ["Si", 0.7667, 0.968, 0.0012], ["Si", 0.4744, 0.7658, 0.0016], ["Si", 0.7589, 0.4894, 0.0052], ["O", 0.966, 0.9622, 0.459], ["Si", 0.9742, 0.6411, 0.6795], ["O", 0.1899, 0.9053, 0.5159], ["La", 0.2519, 0.4966, 0.4638], ["N", 0.5073, 0.1747, 0.9583], ["N", 0.9992, 0.3169, 0.7478], ["La", 0.0287, 0.7591, 0.4829], ["La", 0.8589, 0.8268, 0.9065], ["N", 0.2519, 0.239, 0.7066], ["La", 0.7657, 0.0108, 0.4768], ["Si", 0.8642, 0.4633, 0.6036], ["N", 0.0317, 0.7446, 0.9453], ["La", 0.4342, 0.3712, 0.7075], ["La", 0.7759, 0.2863, 0.7485], ["N", 0.3583, 0.3589, 0.9812], ["O", 0.215, 0.4191, 0.7984], ["O", 0.6919, 0.5494, 0.9639], ["La", 0.6493, 0.3128, 0.9254], ["Si", 0.1483, 0.8686, 0.5636], ["La", 0.4597, 0.8278, 0.626], ["N", 0.2816, 0.2822, 0.4631], ["O", 0.4441, 0.5868, 0.7333], ["O", 0.9587, 0.0043, 0.8854], ["La", 0.2218, 0.0668, 0.6543], ["O", 0.8955, 0.5686, 0.6416], ["La", 0.0168, 0.5247, 0.7668], ["O", 0.884, 0.6682, 0.7182], ["N", 0.0455, 0.752, 0.5588], ["O", 0.7162, 0.2187, 0.4614], ["Si", 0.3325, 0.9604, 0.8395], ["O", 0.4039, 0.178, 0.5329], ["La", 0.5366, 0.0568, 0.7082], ["O", 0.6242, 0.6957, 0.6498], ["La", 0.5303, 0.1667, 0.8254], ["O", 0.581, 0.9513, 0.5822], ["O", 0.9987, 0.4349, 0.583], ["O", 0.7993, 0.49, 0.7753], ["O", 0.5258, 0.5182, 0.9093], ["O", 0.3618, 0.6085, 0.6345], ["O", 0.1543, 0.35, 0.8748], ["O", 0.5341, 0.6921, 0.5532], ["O", 0.4405, 0.0585, 0.6415], ["O", 0.5276, 0.5162, 0.829], ["O", 0.8594, 0.3898, 0.9833], ["O", 0.5151, 0.2325, 0.7536], ["La", 0.0829, 0.8395, 0.8115], ["La", 0.0662, 0.3324, 0.6759], ["La", 0.1734, 0.2149, 0.7716], ["N", 0.777, 0.5394, 0.5668], ["Si", 0.1887, 0.4643, 0.8448], ["N", 0.0375, 0.2539, 0.9505], ["La", 0.4884, 0.2393, 0.4723], ["O", 0.0758, 0.562, 0.8472], ["La", 0.9539, 0.1592, 0.5967], ["O", 0.873, 0.768, 0.8375], ["N", 0.025, 0.54, 0.4685], ["O", 0.2053, 0.5351, 0.9535], ["O", 0.549, 0.0185, 0.4576], ["O", 0.1482, 0.2319, 0.6177], ["O", 0.0058, 0.0983, 0.6697], ["N", 0.7084, 0.1701, 0.6859], ["La", 0.8714, 0.7508, 0.5981], ["La", 0.6682, 0.6359, 0.7213], ["O", 0.6813, 0.9043, 0.7243], ["O", 0.9384, 0.9326, 0.7643], ["La", 0.995, 0.4551, 0.9162], ["O", 0.3155, 0.5337, 0.8644], ["N", 0.5434, 0.332, 0.6381], ["O", 0.4495, 0.324, 0.8743], ["O", 0.2257, 0.7212, 0.453], ["La", 0.1885, 0.5823, 0.5866], ["O", 0.0009, 0.2115, 0.5271], ["La", 0.7448, 0.5708, 0.836], ["O", 0.9984, 0.7772, 0.6587], ["La", 0.558, 0.5386, 0.609], ["N", 0.2817, 0.5852, 0.5273], ["N", 0.8706, 0.3811, 0.4356], ["O", 0.6906, 0.692, 0.8985], ["Si", 0.4531, 0.47, 0.8682], ["N", 0.2308, 0.0347, 0.9534], ["O", 0.7972, 0.7858, 0.4586], ["La", 0.4143, 0.6994, 0.8024], ["N", 0.8196, 0.3863, 0.8804], ["O", 0.7348, 0.13, 0.7978], ["O", 0.7339, 0.9851, 0.9528], ["O", 0.3776, 0.0685, 0.8723], ["N", 0.0938, 0.5536, 0.6938], ["La", 0.5312, 0.9962, 0.9253], ["N", 0.6227, 0.6395, 0.4377], ["La", 0.8768, 0.9584, 0.694], ["La", 0.7439, 0.9008, 0.7932], ["Si", 0.688, 0.3081, 0.6598], ["O", 0.1103, 0.9949, 0.5862], ["O", 0.3689, 0.8723, 0.9895], ["O", 0.2069, 0.7159, 0.7716], ["Si", 0.6028, 0.6303, 0.9327], ["O", 0.2193, 0.018, 0.811], ["O", 0.459, 0.946, 0.8099], ["O", 0.6794, 0.42, 0.697], ["La", 0.3703, 0.7673, 0.5128], ["N", 0.8105, 0.3349, 0.6268], ["O", 0.3827, 0.8725, 0.429], ["O", 0.8816, 0.8692, 0.9928], ["O", 0.4812, 0.4582, 0.4611], ["N", 0.1357, 0.1131, 0.4346], ["N", 0.6623, 0.1365, 0.8826], ["La", 0.5234, 0.1676, 0.5899], ["O", 0.3403, 0.8746, 0.6838], ["O", 0.8145, 0.9627, 0.6102], ["N", 0.2893, 0.8212, 0.8586], ["O", 0.7658, 0.8606, 0.5382], ["O", 0.2783, 0.8128, 0.5824], ["N", 0.5062, 0.7317, 0.9522], ["La", 0.856, 0.1789, 0.8567], ["La", 0.2532, 0.7364, 0.9256], ["La", 0.2828, 0.2324, 0.9234], ["O", 0.6317, 0.7168, 0.7892], ["La", 0.2734, 0.6843, 0.702], ["O", 0.737, 0.1014, 0.5477], ["La", 0.6885, 0.6555, 0.5101], ["La", 0.9114, 0.3876, 0.5091], ["Si", 0.7225, 0.9694, 0.5704], ["La", 0.0229, 0.0386, 0.9529], ["La", 0.1884, 0.1308, 0.5095]]}, "definitions": "The barrier for holes is the channel's valence edge less the insulator's, and that for electrons is the insulator's conduction edge less the channel's. By our own rule, the glass's valence edge passes over one filled level for every 20 anions, which in oxides usually puts it 0.2 to 0.7 eV under the highest, and with nitrogen can put it further. Its conduction edge passes over up to as many empty levels that are spread over fewer than ten atoms.", "notes_on_the_results": {"why_null": "Most of this design's stacks have no gap, so charge can cross their interfaces and pin the line-up. The mean barriers are left null, as are those of each stack with no gap."}, "run_times": ["r²SCAN and HSE06 on the channel's crystal in our DFT code (8 atoms): 26 s on 16 vCPUs (Intel Xeon).", "melt, quench and vibrations of the glass with PET-MAD, 6 runs (98 atoms): 1,778 to 2,466 s each on 4 vCPUs (AMD EPYC).", "r²SCAN relaxation of the glass in our DFT code, 6 runs (98 atoms): 191 to 949 s each on 16 vCPUs (AMD EPYC, Intel Xeon).", "levels of the glass in our DFT code, once with HSE06 and twice with dielectric-dependent PBE0, 6 runs (98 atoms): 305 to 619 s each on 16 vCPUs (AMD EPYC, Intel Xeon).", "melt and quench of the insulator on the channel with PET-MAD, 10 runs (212 atoms): 501 to 1,401 s each on 16 vCPUs (AMD EPYC, Intel Xeon).", "r²SCAN relaxation of the stack in our DFT code, 10 runs (212 atoms): 204 to 372 s each on 16 vCPUs (AMD EPYC, Intel Xeon)."]}